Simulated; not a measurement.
{"material": "amorphous SiO₂/largely crystalline HfO₂ with an oxide layer of Ho, at 10.9×10¹⁴ cations/cm²", "family": "thinner and thicker dipole layers between amorphous silica and largely crystalline hafnia", "design": {"dopant": "Ho", "codopant": null, "share": 50, "cations": 12}, "added_cations_1e14_per_cm2": {"Ho": 10.88}, "method": "Learned potentials made this structure. NEP89 quenched the two films, and PET-MAD relaxed them, and then, with every mass set to 25 u, melted the middle of the stack at 5000 K, held it at 3200 K for 4.5 ps, cooled it to 1400 K in 9 ps and then to 100 K, and relaxed it. r²SCAN in our DFT code at 500 eV (PAW, Γ point, dipole correction) then relaxed it for up to 12 steps, towards 0.12 eV/Å. Atoms tagged 0 stayed where the potentials put them, and those tagged 2 moved as one body. The undoped stacks' and crystalline oxides' values were calculated beforehand in our DFT code, with the same PAW files. A threshold shift is the vacuum step of a blank, which is the same stack with a layer of HfO₂, less this stack's. The learned potential is poor for open 4f shells, so it melted Y in place of Ho, and only the DFT relaxation tells the two apart. There Ho is trivalent, with its 4f electrons held in the core, so their levels are left out of the gap. The blank's layer has as many cations as this one. What HSE06 adds to the blank is taken from a blank with eight. No cell was tested for whether bonds still join the silica to the hafnia.", "check_against_measurements": "At this dose the method failed its check. With La, Al and Y, mean shifts from the blank were 0.37 V off, where predicting no shift gives 0.29, though the three came out in the measured order. From the stack with no layer, which wasn't the check's zero, they were 0.20 V off. The measured values were interpolated or scaled from other doses, and the other elements and quantities are unchecked at this one. No measured shift was compared for Ho.", "limits": "There is no silicon channel, gate metal or fixed charge, and the layer was put at the interface by hand. The potentials have no explicit long-range electrostatics. PET-MAD's energies favour large dipoles more than r²SCAN's do, so it probably exaggerates differences between layers. The slab's free faces can set its gap. The melt's height is fixed by an assumed volume for each oxide, which the added thickness mostly repeats.", "note": "This is one small glass. Its step scatters from glass to glass by 0.6 to 1.2 V, depending on the layer, so only the mean of many is a prediction. A state's shares are as our DFT code divides it among the atoms, and another division would give other shares.", "caution": "Some of these results are doubtful; see the notes after them.", "zero_of_the_shifts": "The blank only adds HfO₂ to HfO₂, which should shift nothing, yet its vacuum step lies 0.41 ± 0.05 V from that of the stack with no layer, for an unknown cause. So the zero of these shifts is unsure by about that much, and those from the blank were mostly more negative than the measured ones.", "threshold_shift_of_all_cells_V": {"mean": -0.715, "standard_error": 0.075, "cells": 128, "mean_from_the_stack_with_no_layer": -0.305}, "r2SCAN": {"vacuum_step_hafnia_less_silica_eV": 0.184, "slab_gap_eV": 4.009, "highest_filled_state_shares": {"Si": 0.0, "O": 0.95, "Hf": 0.05, "Ho": 0.01}, "lowest_empty_state_shares": {"Si": 0.22, "O": 0.71, "Hf": 0.01, "Ho": 0.07}, "threshold_shift_V": -1.689, "largest_force_left_eV_per_angstrom": 0.098, "dopants": {"Ho": {"effective_coordination_number": 5.28, "oxygen_bond_angstrom": 2.259, "share_of_its_oxygens_on_Si": 0.41, "share_of_its_oxygens_on_Hf": 0.54}}, "Si_O_Si_bridges": 41, "oxygens_on_one_Si": 14, "O_O_bonds": 0}, "structure_from_the_learned_potentials": {"cell_angstrom": [10.5, 10.5, 30.0], "elements": "Si O Si O O O O O O Si O O Si O O O Si O O O Si O O O Si O O O O O Si O Si Si Si Si Si Si O O O O O Si Si O O O Si O O Si O Si Si O O Si O Si O O O O Si O O O O O Si O O Hf O O O O O O O O Hf Hf O Hf O O Hf O O O O O O O O O Hf Hf Hf Hf Hf Hf Hf O Hf O O O O O Hf Hf Hf Hf O O O Hf O O O Hf O O O Hf O O O O O Hf Hf O O O O Hf O Hf O O Ho Ho O Ho Ho O O O O Ho Ho O O Ho O Ho O O O O Ho O O Ho O Ho O O O Ho", "tags": "001010011000010001111111000001010000111000110110110101100110010001101110211221221112112121212112221212111221111211212211222211222212122112121221111111111111111111111111111111", "positions_angstrom": [[4.132, 8.754, 5.725], [2.688, 8.373, 5.023], [2.185, 3.24, 13.396], [7.721, 10.191, 6.086], [6.976, 9.8, 14.83], [3.812, 10.216, 6.333], [1.936, 1.716, 5.843], [4.327, 2.737, 10.094], [4.383, 0.044, 9.857], [5.612, 3.394, 6.437], [0.353, 2.418, 7.933], [10.269, 0.332, 6.439], [8.254, 7.881, 8.26], [9.281, 2.821, 10.109], [8.756, 3.938, 7.695], [3.432, 5.638, 8.143], [9.342, 2.672, 8.526], [2.177, 1.249, 10.608], [4.005, 6.252, 12.101], [6.726, 3.407, 10.59], [2.443, 5.721, 11.731], [8.2, 2.882, 12.585], [8.836, 5.104, 11.183], [2.017, 6.073, 10.171], [0.407, 1.832, 6.395], [3.043, 1.366, 8.113], [9.001, 9.326, 8.243], [4.945, 4.82, 6.013], [0.233, 7.231, 5.344], [0.542, 6.735, 20.459], [9.237, 6.753, 5.783], [3.064, 8.244, 9.496], [8.638, 3.799, 6.068], [2.546, 6.866, 8.768], [3.883, 5.871, 6.588], [1.753, 7.31, 5.87], [3.59, 6.78, 17.49], [6.635, 0.676, 15.632], [2.999, 9.657, 11.906], [9.83, 2.774, 5.568], [2.514, 5.866, 5.693], [5.71, 3.415, 8.041], [0.63, 0.41, 12.739], [2.076, 0.6, 12.125], [7.04, 8.724, 5.867], [8.113, 7.317, 9.768], [2.758, 3.821, 14.813], [8.46, 1.379, 8.049], [5.466, 3.804, 9.595], [0.575, 3.282, 13.381], [4.424, 7.41, 6.613], [8.256, 6.672, 11.28], [5.634, 8.903, 5.063], [5.284, 6.569, 11.125], [8.294, 3.571, 11.143], [9.16, 6.843, 7.406], [8.917, 5.226, 5.355], [3.477, 1.385, 9.658], [9.187, 7.332, 12.37], [3.354, 1.25, 6.544], [6.888, 8.104, 7.388], [7.356, 0.938, 17.072], [7.098, 3.296, 5.772], [4.581, 2.198, 6.033], [8.854, 0.055, 7.199], [5.433, 0.438, 12.634], [2.846, 6.736, 19.02], [1.863, 7.658, 7.49], [5.215, 5.384, 9.964], [1.575, 6.322, 12.936], [3.873, 9.172, 10.551], [8.114, 7.74, 5.12], [9.177, 1.506, 24.923], [6.424, 1.473, 18.913], [5.055, 5.011, 20.441], [6.368, 1.504, 24.973], [9.178, 5.008, 24.92], [0.608, 10.168, 20.727], [1.438, 3.255, 23.161], [3.933, 8.505, 24.924], [5.18, 8.381, 20.539], [8.114, 5.026, 21.363], [1.205, 8.542, 19.651], [10.472, 10.253, 24.549], [0.425, 3.146, 20.439], [4.059, 3.227, 20.841], [3.928, 1.511, 24.919], [5.418, 7.452, 14.526], [7.805, 1.506, 23.45], [5.274, 1.564, 20.706], [3.969, 6.754, 22.964], [5.131, 2.853, 18.184], [9.184, 8.507, 24.923], [7.573, 3.129, 19.23], [9.642, 8.548, 19.377], [3.925, 5.008, 24.924], [6.367, 5.004, 24.974], [3.963, 3.262, 22.964], [7.384, 4.075, 15.062], [5.222, 6.755, 24.55], [6.421, 8.563, 18.726], [2.557, 5.006, 23.448], [8.942, 3.321, 20.69], [8.935, 6.792, 20.575], [3.992, 6.752, 20.883], [6.688, 3.256, 23.16], [10.475, 6.755, 24.545], [2.672, 10.132, 19.384], [9.387, 3.641, 15.37], [8.211, 1.513, 21.325], [9.909, 1.042, 19.073], [9.214, 3.254, 22.966], [1.218, 4.905, 19.691], [1.367, 1.396, 19.574], [7.805, 5.006, 23.449], [4.135, 10.221, 20.732], [9.217, 10.254, 22.966], [1.118, 5.006, 24.971], [7.22, 6.803, 19.363], [9.094, 10.216, 20.773], [1.118, 1.504, 24.977], [6.374, 8.507, 24.975], [6.691, 10.254, 23.158], [5.217, 3.256, 24.547], [4.401, 5.37, 17.234], [7.554, 10.184, 19.355], [6.693, 6.757, 23.163], [5.225, 10.254, 24.548], [1.441, 10.256, 23.161], [3.968, 10.252, 22.967], [9.606, 5.061, 19.246], [9.218, 6.757, 22.963], [2.709, 3.325, 19.4], [2.56, 8.506, 23.45], [2.554, 1.506, 23.45], [2.753, 1.479, 21.282], [2.659, 5.062, 21.327], [1.444, 6.757, 23.156], [8.135, 8.497, 21.405], [10.468, 3.254, 24.55], [2.692, 6.919, 16.153], [7.81, 8.506, 23.451], [1.125, 8.504, 24.973], [2.73, 8.41, 21.298], [3.092, 3.384, 17.16], [9.787, 5.144, 16.965], [1.315, 4.688, 17.694], [7.527, 7.646, 15.081], [6.321, 4.842, 18.583], [7.643, 8.438, 17.14], [5.013, 0.616, 15.809], [2.839, 9.586, 15.17], [4.659, 8.013, 17.653], [3.387, 10.205, 17.215], [4.074, 5.773, 14.569], [2.85, 1.746, 13.08], [10.032, 6.762, 15.446], [10.045, 5.516, 13.553], [7.917, 5.627, 14.065], [9.748, 1.583, 14.084], [10.015, 10.341, 15.5], [5.109, 10.349, 18.774], [6.72, 6.45, 11.792], [2.105, 1.484, 17.642], [9.24, 10.055, 17.54], [2.669, 4.134, 12.074], [7.175, 1.923, 14.691], [4.721, 9.554, 14.055], [5.511, 4.103, 14.23], [1.006, 8.561, 15.457], [1.123, 8.962, 17.618], [5.126, 8.177, 10.874], [7.46, 5.12, 16.736], [5.84, 2.361, 12.769]]}, "structure_after_r2SCAN": {"cell_angstrom": [10.5, 10.5, 30.0], "elements": "Si O Si O O O O O O Si O O Si O O O Si O O O Si O O O Si O O O O O Si O Si Si Si Si Si Si O O O O O Si Si O O O Si O O Si O Si Si O O Si O Si O O O O Si O O O O O Si O O Hf O O O O O O O O Hf Hf O Hf O O Hf O O O O O O O O O Hf Hf Hf Hf Hf Hf Hf O Hf O O O O O Hf Hf Hf Hf O O O Hf O O O Hf O O O Hf O O O O O Hf Hf O O O O Hf O Hf O O Ho Ho O Ho Ho O O O O Ho Ho O O Ho O Ho O O O O Ho O O Ho O Ho O O O Ho", "tags": "001010011000010001111111000001010000111000110110110101100110010001101110211221221112112121212112221212111221111211212211222211222212122112121221111111111111111111111111111111", "positions_angstrom": [[4.132, 8.754, 5.725], [2.688, 8.373, 5.023], [2.194, 3.083, 13.136], [7.721, 10.191, 6.086], [7.05, 9.447, 14.328], [3.812, 10.216, 6.333], [1.936, 1.716, 5.843], [4.43, 2.577, 10.132], [4.468, -0.064, 9.687], [5.612, 3.394, 6.437], [0.353, 2.418, 7.933], [10.269, 0.332, 6.439], [8.254, 7.881, 8.26], [9.343, 2.794, 10.101], [8.756, 3.938, 7.695], [3.432, 5.638, 8.143], [9.342, 2.672, 8.526], [2.214, 1.077, 10.488], [3.901, 6.225, 12.027], [6.784, 3.374, 10.495], [2.348, 5.688, 11.629], [8.228, 2.791, 12.477], [8.897, 5.08, 11.09], [1.908, 6.099, 10.093], [0.407, 1.832, 6.395], [3.043, 1.366, 8.113], [9.001, 9.326, 8.243], [4.945, 4.82, 6.013], [0.233, 7.231, 5.344], [0.549, 6.342, 19.976], [9.237, 6.753, 5.783], [3.236, 8.154, 9.443], [8.638, 3.799, 6.068], [2.546, 6.866, 8.768], [3.883, 5.871, 6.588], [1.753, 7.31, 5.87], [3.603, 6.431, 17.078], [6.69, 0.257, 15.204], [3.029, 9.496, 11.768], [9.83, 2.774, 5.568], [2.514, 5.866, 5.693], [5.71, 3.415, 8.041], [0.683, 0.2, 12.556], [2.132, 0.419, 11.993], [7.04, 8.724, 5.867], [8.109, 7.314, 9.769], [2.768, 3.654, 14.534], [8.46, 1.379, 8.049], [5.464, 3.734, 9.595], [0.591, 3.026, 13.109], [4.424, 7.41, 6.613], [8.215, 6.609, 11.259], [5.634, 8.903, 5.063], [5.238, 6.461, 11.102], [8.318, 3.554, 11.085], [9.16, 6.843, 7.406], [8.917, 5.226, 5.355], [3.543, 1.269, 9.618], [8.999, 7.282, 12.451], [3.354, 1.25, 6.544], [6.888, 8.104, 7.388], [7.431, 0.534, 16.619], [7.098, 3.296, 5.772], [4.581, 2.198, 6.033], [8.854, 0.055, 7.199], [5.37, 0.118, 12.26], [2.858, 6.349, 18.574], [1.863, 7.658, 7.49], [5.111, 5.274, 9.959], [1.398, 6.261, 12.769], [4.017, 9.111, 10.494], [8.114, 7.74, 5.12], [9.186, 1.107, 24.429], [6.45, 1.085, 18.449], [5.053, 4.62, 19.975], [6.377, 1.104, 24.479], [9.187, 4.609, 24.426], [0.621, 9.783, 20.24], [1.447, 2.856, 22.667], [3.942, 8.105, 24.43], [5.191, 7.984, 20.06], [8.089, 4.635, 20.874], [1.224, 8.151, 19.172], [10.481, 9.854, 24.055], [0.436, 2.719, 19.967], [4.074, 2.831, 20.376], [3.937, 1.112, 24.425], [5.553, 7.108, 14.183], [7.814, 1.106, 22.956], [5.291, 1.184, 20.226], [3.978, 6.355, 22.47], [5.166, 2.472, 17.685], [9.193, 8.107, 24.429], [7.581, 2.743, 18.776], [9.664, 8.154, 18.898], [3.934, 4.609, 24.43], [6.376, 4.605, 24.48], [3.972, 2.862, 22.47], [7.43, 3.656, 14.7], [5.231, 6.356, 24.056], [6.447, 8.176, 18.247], [2.566, 4.607, 22.954], [8.954, 2.933, 20.231], [8.944, 6.399, 20.112], [4.019, 6.368, 20.413], [6.697, 2.856, 22.666], [10.484, 6.356, 24.051], [2.688, 9.738, 18.893], [9.432, 3.225, 15.079], [8.217, 1.111, 20.821], [9.945, 0.632, 18.55], [9.223, 2.855, 22.472], [1.234, 4.494, 19.256], [1.378, 1.0, 19.079], [7.814, 4.606, 22.955], [4.146, 9.833, 20.243], [9.226, 9.854, 22.472], [1.128, 4.606, 24.477], [7.242, 6.409, 18.865], [9.108, 9.819, 20.289], [1.127, 1.105, 24.483], [6.383, 8.107, 24.481], [6.7, 9.855, 22.664], [5.226, 2.856, 24.053], [4.454, 5.04, 16.783], [7.574, 9.79, 18.869], [6.702, 6.357, 22.669], [5.234, 9.854, 24.054], [1.45, 9.856, 22.667], [3.977, 9.853, 22.473], [9.622, 4.637, 18.844], [9.227, 6.357, 22.469], [2.727, 2.93, 18.933], [2.569, 8.107, 22.956], [2.563, 1.106, 22.956], [2.77, 1.079, 20.785], [2.665, 4.661, 20.847], [1.453, 6.358, 22.662], [8.135, 8.103, 20.907], [10.477, 2.855, 24.056], [2.717, 6.564, 15.739], [7.819, 8.106, 22.957], [1.134, 8.104, 24.479], [2.736, 8.018, 20.805], [3.125, 3.015, 16.755], [9.77, 4.747, 16.63], [1.322, 4.293, 17.265], [7.694, 7.349, 14.574], [6.344, 4.441, 18.169], [7.659, 8.077, 16.656], [5.072, 0.167, 15.393], [2.889, 9.177, 14.727], [4.65, 7.672, 17.223], [3.401, 9.826, 16.758], [4.247, 5.446, 14.394], [2.923, 1.613, 12.862], [10.039, 6.371, 15.164], [10.064, 5.145, 13.362], [7.956, 5.238, 13.756], [9.778, 1.253, 13.862], [10.047, 9.918, 15.079], [5.125, 9.974, 18.306], [6.69, 6.222, 11.684], [2.151, 1.11, 17.149], [9.277, 9.607, 17.092], [2.597, 4.085, 11.861], [7.187, 1.526, 14.273], [4.791, 9.146, 13.696], [5.524, 3.713, 13.915], [1.059, 8.135, 15.001], [1.157, 8.568, 17.14], [5.223, 8.083, 10.895], [7.503, 4.656, 16.378], [5.847, 2.028, 12.473]]}, "notes_on_the_results": {"known_limit": "Where our DFT code holds a lanthanide's 4f shell in the core, it uses pslibrary's PAW files with an added f projector. That projector was set by agreement with VASP, so a repeat in VASP isn't wholly independent. "}, "run_times": ["melt and quench of 2 cells with the learned potential PET-MAD, 64 runs (174 atoms): 2,765 to 5,926 s each on 4 vCPUs (AMD EPYC, Intel Xeon).", "r²SCAN relaxation in our DFT code, 128 runs (174 atoms): 174 to 1,104 s each on 16 vCPUs (AMD EPYC, Intel Xeon).", "HSE06 single point in our DFT code, 4 runs (174 atoms): 585 to 1,023 s each on 16 vCPUs (AMD EPYC, Intel Xeon)."]}